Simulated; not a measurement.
{"formula": "LaCoIn2Te", "space_group": "P4/mmm", "property": "orbital make-up of the electronic states", "method": {"name": "r²SCAN+rVV10, with Löwdin's projections of the states", "program": "our DFT code", "known_error": "In our tests on 61 crystals, our DFT code and VASP agreed within 0.05 eV on a centre and 1 point on a share nine times in ten, but another choice of orbitals often changes a share by 10 to 60% of itself, and typically moves a centre by 0.1 eV, or by 0.3 for an early metal's d and 0.7 for a metal's p."}, "notes": ["Our DFT code projects the states on free atoms' orbitals, made orthogonal by Löwdin's method, and our own script averages over energy, so counts and shares are approximate.", "A shell's centre is the mean energy of the middle 80% of its filled states, over all its element's atoms, and its marks are the means around their 10% and 90% points. Its count includes its share of the bonds, so a formally empty shell has one too.", "Energies are from the Fermi level, and states are counted down to −12 eV, or −17 for La 5d, In 5s, In 5p, Te 5s and Te 5p. A shell may have gaps between its marks, so its centre is a mean and needn't be a level. Weight in a distant band can pull a mark far out, and the centre too.", "Densities of states are of both spins, and are converged to about 5%, except beside narrow peaks and in dips. Those at the Fermi level are averaged over about 0.1 eV, so beside a steep edge they take in its tail.", "The rest of the states lies in shells that aren't named, such as most elements' outer s, or in no orbital, as between the atoms. Most metals' empty p shells aren't projected on, so their neighbours' counts and shares take in part of that weight.", "The d shell of La is wide enough to take in part of the neighbours' states, so its weight in the filled states and at the Fermi level can be too high.", "The f shell of La is empty in the free atom, so its count is mixed in from other states, and its weight in the filled states and at the Fermi level depends much on the projection.", "These states are calculated without spin–orbit coupling, which would split In 5p and Te 5p.", "The remaining notes are on the crystal's structure and ground state.", "r²SCAN puts the magnetic metals Cr, Fe and Co too low in energy beside many of their compounds, so this crystal's energy above the hull may be too high."], "structure": {"cell": {"a": 4.969, "c": 5.098}, "sites": [["La", "1a", 0, 0, 0], ["Co", "1b", 0, 0, 0.5], ["In", "2e", 0, 0.5, 0.5], ["Te", "1c", 0.5, 0.5, 0]], "relaxed_in": "r²SCAN+rVV10", "starting_structure": "a calculated one from the Alexandria database"}, "values": {"filled_shells": {"La 5d": {"electrons_per_atom": 2.3, "centre_eV": -2.64, "lower_mark_eV": null, "upper_mark_eV": -0.9}, "La 4f": {"electrons_per_atom": 0.3, "centre_eV": -1.16, "lower_mark_eV": -2.7, "upper_mark_eV": -0.4}, "Co 3d": {"electrons_per_atom": 8.0, "centre_eV": -1.41, "lower_mark_eV": -2.3, "upper_mark_eV": -0.8}, "In 5s": {"electrons_per_atom": 1.3, "centre_eV": -5.0, "lower_mark_eV": -6.8, "upper_mark_eV": -1.5}, "In 5p": {"electrons_per_atom": 1.8, "centre_eV": null, "lower_mark_eV": null, "upper_mark_eV": -0.6}, "Te 5s": {"electrons_per_atom": 1.7, "centre_eV": -11.17, "lower_mark_eV": -11.4, "upper_mark_eV": -8.4}, "Te 5p": {"electrons_per_atom": 4.4, "centre_eV": -2.55, "lower_mark_eV": -4.8, "upper_mark_eV": -1.0}}, "states_at_the_fermi_level_per_eV_per_atom": 0.19, "mean_states_per_eV_per_atom_in_ranges_from_the_fermi_level": {"−1.5 to 0 eV": 1.04, "−0.3 to 0 eV": 0.2, "0 to 0.3 eV": 0.16, "0 to 1.5 eV": 0.28}, "shares_at_the_fermi_level_percent": {"In 5p": 49, "La 5d": 18, "Co 3d": 12, "Te 5p": 8, "La 4f": 7, "In 5s": 2, "the rest": 4}, "states_at_the_fermi_level_per_eV_per_atom_of_its_element": {"La 5d": 0.17, "La 4f": 0.067, "Co 3d": 0.12, "In 5s": 0.01, "In 5p": 0.24, "Te 5s": 0.004, "Te 5p": 0.083}}, "ground_state": {"method": "r²SCAN+rVV10", "program": "our DFT code", "energy_above_hull_meV_per_atom": 148, "magnetic_order": "none"}, "notes_on_the_results": {"notes": ["Part of In 5p lies far down, among the s bands, which pull its lower mark down to −8.2 eV, and can pull its centre too, which comes out at −2.78 eV, so neither is given as a value.", "Part of La 5d lies far down, among the s bands, which pull its lower mark down to −6.4 eV, so that isn't given as a value.", "Within 1.5 eV of the Fermi level the density of states, per eV and atom and averaged over about 0.1 eV, is highest (1.97) at −1.00 eV. It stays above half of that from −1.88 to −0.83 eV, which reaches beyond those 1.5 eV. Within 1.5 eV of the Fermi level it is lowest (0.13) at +0.30 eV."]}, "run_times": {"this_property": ["Our DFT code, r²SCAN+rVV10 single point with density of states (5 atoms, 7×7×7 k-mesh, 13×13×13 k-mesh for the density of states): 26 s on 4 vCPUs (AMD EPYC)."]}}